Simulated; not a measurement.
{"formula": "Sc4Zn3Ge", "space_group": "R-3m", "property": "relaxed structure and formation energy", "method": {"name": "r²SCAN", "program": "dft", "known_error": "On alloys and other crystals with few anions or none in our tests, it missed measured formation enthalpies by 0.05 eV per atom and volumes by 1.5% on average. Its competing phases and elements may have used any of our builds. Put on one zero, their energies agreed within 0.13 meV per atom in nine of ten, but about one magnetic run in fifty ended in another state."}, "notes": ["A learned potential took the relaxation's first steps, and DFT finished it. No distortion of lower symmetry was looked for, except any that an order of spins or orbitals brings, so the crystal may be unstable against one.", "The hull is built from a list of measured and predicted phases of these elements, in the same method. Most of those were relaxed by a learned potential and then loosely by DFT, which in a few left the potential's cell as it was.", "In our tests the cohesive energies of 22 transition metals missed by 0.4 eV per atom on average, and a compound carries its elements' errors in proportion.", "The states at the Fermi level are averaged over about 0.1 eV.", "A label such as Sc1 counts that element's sites, in the structure's order.", "The formation energy is relative to hcp Sc (ferromagnetic in r²SCAN, unlike the real metal; the moments lower that metal by about 40 meV per Sc atom), hcp Zn and diamond Ge.", "Our list of phases has no other structure of this formula, so none was compared."], "values": {"formation_energy_eV_per_atom": -0.511, "energy_above_hull_meV_per_atom": 67, "cohesive_energy_eV_per_atom": 3.56, "band_gap_eV": 0.0, "states_at_fermi_level_per_eV_per_atom": 0.71, "unenhanced_sommerfeld_coefficient_mJ_per_K2_per_mol_of_atoms": 1.68, "density_g_per_cm3": 5.06, "volume_Å3_per_atom": 18.39, "magnetic_order": "none", "dimensions_of_bonding": 3, "is_polar": false, "nearest_neighbours_Å": {"Sc–Zn": 2.77, "Sc–Ge": 2.86}, "neighbours": {"Sc1": "3 Ge at 2.87 Å, 5 Zn (1 at 2.91, 3 at 2.94 and 1 at 3.03 Å) and 6 Sc (3 at 3.31 and 3 at 3.32 Å)", "Sc2": "7 Zn (1 at 2.77, 3 at 2.82 and 3 at 2.89 Å), 1 Ge at 2.86 Å and 6 Sc (3 at 3.32 and 3 at 3.37 Å)", "Zn1": "8 Sc (6 at 2.89 and 2 at 2.91 Å) and 6 Zn at 3.24 Å", "Zn2": "8 Sc at 2.77 to 3.03 Å and 3 Zn at 3.24 Å", "Ge": "8 Sc (2 at 2.86 and 6 at 2.87 Å) [cube]"}, "shortest_distances_of_other_pairs_Å": {"Zn–Ge": 3.42}, "lowest_mixture_of_other_formulas": [{"formula": "ScZn", "space_group": "Pm-3m", "share_of_atoms": 0.417, "formation_energy_eV_per_atom": -0.407, "structure_is_from": "the Materials Project"}, {"formula": "Sc5Ge3", "space_group": "P6_3/mcm", "share_of_atoms": 0.333, "formation_energy_eV_per_atom": -0.919, "structure_is_from": "the Materials Project"}, {"formula": "ScZn2", "space_group": "P6/mmm", "share_of_atoms": 0.25, "formation_energy_eV_per_atom": -0.407, "structure_is_by_analogy": true}], "energy_above_that_mixture_meV_per_atom": 67}, "structure": {"cell": {"a": 4.695, "c": 23.116}, "sites": [["Sc", "6c", 0, 0, 0.1257], ["Sc", "6c", 0, 0, 0.3765], ["Zn", "3a", 0, 0, 0], ["Zn", "6c", 0, 0, 0.2569], ["Ge", "3b", 0, 0, 0.5]], "relaxed_in": "r²SCAN", "before_relaxation": {"source": "a calculated one from the Alexandria database", "space_group": "R-3m", "cell": {"a": 4.717, "c": 23.236}, "sites": [["Sc", "6c", 0, 0, 0.1258], ["Sc", "6c", 0, 0, 0.3765], ["Zn", "3a", 0, 0, 0], ["Zn", "6c", 0, 0, 0.2567], ["Ge", "3b", 0, 0, 0.5]]}}, "notes_on_the_results": {"notes": ["Weak moments appear on a coarse mesh of k-points, but not on the finest."]}, "run_times": {"relaxation_and_ground_state": ["The learned potential PET-MAD, first guess at the structure, which DFT may not use (8 atoms): 16 s on 4 vCPUs (AMD EPYC).", "r²SCAN single point, 10 runs: from 6 s (8 atoms, 256 k-points, light settings) to 20 s (16 atoms, 128 k-points, spin-polarised, light settings) on 4 vCPUs, summing to 2.5 min.", "r²SCAN single point, 2 runs (8 atoms, 784 k-points, spin-polarised): 12 to 15 s each on 16 vCPUs.", "r²SCAN relaxation (8 atoms, 256 k-points, spin-polarised, 4 steps): 14 s on 16 vCPUs (AMD EPYC).", "r²SCAN single point with band energies (8 atoms, 338 k-points, bands at 154 k-points): 9 s on 16 vCPUs (AMD EPYC).", "Together these used 24 vCPU-minutes."]}}